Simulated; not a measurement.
{"material": "amorphous Si₆₂Al₁₅B₁₄Ti₉ oxide", "family": "silicate glasses and oxynitrides", "design": {"base": "Si", "second": "Al", "second_percent": 15, "third": "B", "third_percent": 14, "fourth": "Ti", "fourth_percent": 9, "nitrogen": 0}, "nominal_atomic_percent": {"Al": 5.25, "B": 4.9, "O": 64.97, "Si": 21.72, "Ti": 3.15}, "method": "One cell of this glass, which learned potentials quenched from the melt and DFT then relaxed. One cell's values scatter about the glass's. Springs kept the hot anions from pairing. So fast a quench leaves more disorder than a real glass has, and the composition may really crystallise or unmix. VASP then calculated the cells in r²SCAN+rVV10 at one k-point, without spin. A cell counts as relaxed if no force is over 0.15 eV/Å. A learned potential proposes how the ions follow a strain or a field, and directions in which it slides are pinned. That can leave one cell's modulus a fifth too high. The moduli are Voigt's averages, an upper bound. Neighbours are counted within 1.32 times the cation's usual distance to its three nearest anions, and their means are over the cations. The mean bond length averages each kind of bond's median. The formation energy is from the elements' crystals and molecules, whose runs had their own cutoff and k-meshes, with no correction. The electrons' responses are plain r²SCAN's. The spectrum is of independent electrons on a finer mesh, with the empty bands raised by HSE06's shift. Tauc's line is fitted where α is 30,000 to 100,000 per cm, and no gap is given where it ends well below the cells' lowest transitions. The index is at 633 nm, from ε∞ in a finite field, with that spectrum's dispersion.", "check_against_measurements": {"summary": "Against measurements on dense films and bulk glasses of oxides and oxynitrides, this method's mean error, and its root-mean-square error in a change, were: density 1% low and 5% (45 cases); Young's modulus 18% low and 21% (29 cases); index 1% high and 3% (34 cases); dielectric constant κ 3% low and 37% (76 cases); Tauc gap 13% low and 23% (31 cases, and 1 with no value). Over amorphous materials of all sorts, they were 1% high and 2% for 50 bond lengths, and 1% high and 13% for 53 coordination numbers. No formation energy or thermal conductivity was compared.", "properties": {"density": {"bar": "met", "least_change_taken_as_resolved": "12%"}, "Young's modulus": {"bar": "missed, with an error in a change of 21% (23% among films), against a bar of 11% and 64% for predicting no change", "least_change_taken_as_resolved": "26%"}, "refractive index": {"bar": "missed, with an error in a change of 4.1% among films, against a bar of 3.5% and 19% for predicting no change", "least_change_taken_as_resolved": "7%"}, "dielectric constant κ": {"bar": "missed, with an error in a change of 37% (45% among films), against a bar of 15% and 90% for predicting no change", "least_change_taken_as_resolved": "57%"}, "Tauc gap": {"bar": "missed, with an error in a change of 23%, against a bar of 9% and 39% for predicting no change", "least_change_taken_as_resolved": "26%"}, "mean bond length": {"bar": "missed, with an error in a change of 2.7% among films, against a bar of 2% and 22% for predicting no change", "least_change_taken_as_resolved": "4%"}, "mean coordination number": {"bar": "missed, with an error in a change of 13% (15% among films), against a bar of 10% and 69% for predicting no change", "least_change_taken_as_resolved": "17%"}}}, "atoms_in_the_cell": {"Al": 5, "B": 5, "O": 65, "Si": 22, "Ti": 3}, "density_g_per_cm3": 2.368, "youngs_modulus_gpa": 58.442, "mean_coordination": 3.914, "mean_bond_length_angstrom": 1.636, "formation_energy_ev_per_atom": -2.946, "static_dielectric_constant": 4.624, "refractive_index": 1.543, "tauc_gap_ev": 4.185, "bulk_modulus_gpa": 42.909, "shear_modulus_gpa": 22.955, "electronic_dielectric_constant": 2.343, "hse06_gap_between_levels_at_gamma_ev": 4.569, "failures": [], "structure_from_the_learned_potential": {"cubic_cell_side_angstrom": 11.224, "positions_angstrom": {"Al": [[5.494, 3.822, 6.04], [5.822, 10.624, 3.371], [8.494, 1.186, 7.613], [1.526, 4.498, 3.909], [10.206, 9.847, 2.701]], "B": [[8.194, 9.805, 0.646], [2.405, 5.822, 10.039], [4.212, 8.25, 5.624], [10.016, 1.583, 2.814], [1.458, 8.56, 1.867]], "O": [[2.143, 1.209, 2.803], [9.593, 5.593, 6.006], [9.137, 7.134, 3.943], [11.028, 0.534, 10.848], [4.187, 8.111, 0.598], [4.221, 10.702, 0.027], [6.882, 3.2, 5.25], [4.509, 9.938, 2.526], [4.904, 1.45, 9.724], [9.127, 4.336, 11.075], [10.631, 0.34, 2.728], [10.172, 9.474, 6.882], [4.294, 6.076, 2.297], [2.122, 4.712, 9.28], [8.376, 2.931, 7.514], [3.711, 9.512, 5.793], [6.402, 5.024, 7.227], [0.352, 11.147, 5.253], [9.529, 9.776, 4.426], [8.854, 1.948, 2.265], [8.12, 6.692, 10.649], [8.976, 2.006, 9.92], [4.514, 0.332, 7.368], [9.175, 5.372, 8.594], [1.14, 2.463, 0.705], [10.718, 6.456, 10.388], [7.232, 9.051, 11.218], [8.415, 4.771, 3.781], [9.148, 0.559, 6.158], [8.837, 9.418, 1.735], [2.837, 5.498, 4.513], [11.154, 5.237, 3.915], [6.312, 7.62, 9.035], [2.331, 3.834, 2.503], [1.974, 7.266, 1.763], [1.478, 2.949, 4.992], [5.295, 0.161, 4.846], [1.89, 7.062, 9.679], [3.191, 5.724, 11.136], [5.599, 5.169, 4.433], [6.625, 0.587, 2.389], [11.196, 8.933, 9.303], [3.964, 3.286, 5.663], [7.0, 0.594, 8.258], [2.264, 2.715, 7.541], [6.554, 3.301, 2.668], [7.149, 2.395, 0.442], [8.517, 10.998, 0.015], [10.77, 2.428, 3.57], [7.061, 3.902, 9.605], [5.728, 2.763, 7.636], [3.72, 2.03, 0.852], [6.856, 9.22, 3.846], [0.472, 2.626, 9.414], [4.316, 7.609, 4.434], [2.796, 0.873, 5.596], [0.162, 4.29, 7.472], [2.181, 9.612, 1.343], [4.67, 7.543, 6.744], [8.639, 8.697, 8.982], [11.155, 6.843, 7.815], [2.347, 0.92, 10.142], [9.609, 11.127, 8.774], [0.277, 8.773, 2.458], [7.438, 7.81, 6.297]], "Si": [[3.828, 0.972, 10.83], [10.139, 10.624, 5.709], [2.673, 2.466, 6.0], [3.412, 6.796, 1.139], [4.204, 6.051, 3.911], [5.524, 1.197, 8.261], [7.246, 1.981, 2.006], [0.975, 1.627, 10.582], [0.351, 7.34, 9.306], [7.534, 8.052, 10.004], [2.399, 2.45, 1.742], [8.075, 3.169, 10.641], [9.921, 9.504, 8.466], [9.527, 0.549, 10.318], [3.811, 9.609, 1.153], [9.294, 5.698, 10.207], [7.085, 3.704, 8.017], [10.32, 5.498, 7.415], [4.111, 11.098, 5.852], [6.953, 4.139, 3.966], [1.274, 3.621, 8.43], [9.68, 5.64, 4.358]], "Ti": [[8.139, 8.443, 4.679], [0.882, 1.252, 4.069], [6.253, 7.005, 7.337]]}}, "structure_relaxed_by_dft": {"cubic_cell_side_angstrom": 11.175, "positions_angstrom": {"Al": [[5.488, 3.824, 6.006], [5.778, 10.543, 3.347], [8.486, 1.208, 7.571], [1.523, 4.483, 3.895], [10.148, 9.787, 2.685]], "B": [[8.119, 9.778, 0.644], [2.396, 5.79, 9.996], [4.152, 8.196, 5.623], [9.965, 1.577, 2.802], [1.463, 8.515, 1.842]], "O": [[2.163, 1.198, 2.803], [9.525, 5.567, 5.973], [9.098, 7.126, 3.924], [10.986, 0.509, 10.811], [4.2, 8.048, 0.568], [4.261, 10.646, 0.019], [6.892, 3.19, 5.239], [4.455, 9.853, 2.523], [4.919, 1.469, 9.683], [9.093, 4.341, 11.056], [10.586, 0.332, 2.714], [10.064, 9.415, 6.836], [4.318, 6.032, 2.293], [2.098, 4.688, 9.234], [8.372, 2.95, 7.497], [3.661, 9.46, 5.798], [6.374, 5.025, 7.196], [0.374, 11.08, 5.244], [9.471, 9.747, 4.391], [8.787, 1.922, 2.273], [8.057, 6.682, 10.629], [8.95, 2.022, 9.895], [4.498, 0.324, 7.349], [9.117, 5.384, 8.565], [1.163, 2.44, 0.703], [10.672, 6.465, 10.341], [7.128, 9.041, 0.007], [8.38, 4.763, 3.72], [9.126, 0.586, 6.111], [8.781, 9.381, 1.72], [2.829, 5.48, 4.516], [11.115, 5.236, 3.893], [6.234, 7.597, 9.01], [2.343, 3.827, 2.496], [1.999, 7.223, 1.778], [1.473, 2.937, 4.958], [5.277, 0.123, 4.831], [1.903, 7.041, 9.635], [3.179, 5.669, 11.096], [5.592, 5.151, 4.436], [6.567, 0.545, 2.35], [11.155, 8.92, 9.241], [3.984, 3.24, 5.591], [6.998, 0.592, 8.198], [2.276, 2.718, 7.492], [6.484, 3.26, 2.672], [7.101, 2.39, 0.442], [8.457, 10.956, 11.17], [10.736, 2.436, 3.532], [7.029, 3.91, 9.573], [5.718, 2.763, 7.592], [3.743, 2.017, 0.857], [6.817, 9.153, 3.82], [0.481, 2.578, 9.359], [4.31, 7.581, 4.423], [2.782, 0.86, 5.572], [0.137, 4.253, 7.434], [2.173, 9.552, 1.263], [4.56, 7.463, 6.747], [8.582, 8.67, 8.972], [11.124, 6.81, 7.763], [2.369, 0.893, 10.099], [9.572, 11.102, 8.722], [0.288, 8.739, 2.447], [7.36, 7.792, 6.294]], "Si": [[3.854, 0.965, 10.781], [10.091, 10.576, 5.672], [2.679, 2.456, 5.955], [3.425, 6.741, 1.135], [4.199, 6.025, 3.906], [5.522, 1.199, 8.218], [7.182, 1.951, 1.997], [0.989, 1.591, 10.536], [0.367, 7.329, 9.25], [7.453, 8.032, 9.981], [2.422, 2.438, 1.739], [8.039, 3.177, 10.613], [9.856, 9.472, 8.429], [9.484, 0.558, 10.274], [3.809, 9.545, 1.117], [9.247, 5.705, 10.186], [7.069, 3.716, 7.986], [10.261, 5.475, 7.381], [4.086, 11.035, 5.837], [6.931, 4.116, 3.944], [1.264, 3.596, 8.384], [9.634, 5.625, 4.328]], "Ti": [[8.089, 8.404, 4.688], [0.877, 1.235, 4.047], [6.168, 6.981, 7.322]]}}, "run_times": ["melt and quench on the learned potential PET-MAD-S 1.6 (with VASP's single points, to correct its pressure), 6 runs (97 to 100 atoms): 4,270 to 17,459 s each on 4 vCPUs (AMD EPYC, Intel Xeon).", "r²SCAN+rVV10 relaxation in VASP, 6 runs (97 to 100 atoms): 218 to 526 s each on 16 vCPUs (AMD EPYC, Intel Xeon).", "r²SCAN response to a field in VASP, 4 runs (97 to 100 atoms): 1,482 to 2,168 s each on 16 vCPUs (AMD EPYC).", "r²SCAN response to a field in VASP (again, by damped steps, as the Born charges had missed their sum rule), 4 runs (97 to 100 atoms): 910 to 2,961 s each on 16 vCPUs (AMD EPYC, Intel Xeon).", "r²SCAN+rVV10 force constants in VASP, 4 runs (97 to 100 atoms): 415 to 891 s each on 16 vCPUs (AMD EPYC, Intel Xeon).", "r²SCAN+rVV10 elastic constants in VASP, 6 runs (97 to 100 atoms): 910 to 1,411 s each on 16 vCPUs (AMD EPYC).", "HSE06 levels in VASP, 4 runs (97 to 100 atoms): 163 to 306 s each on 16 vCPUs (AMD EPYC).", "r²SCAN optical spectrum in VASP, 4 runs (97 to 100 atoms): 631 to 953 s each on 16 vCPUs (AMD EPYC)."]}